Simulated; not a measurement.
{"formula": "Ce3I2Br4", "space_group": "P3m1", "property": "a calculation that gave no result", "of": {"calculation": "a fit to the energies of spin orders", "settings": {"transition": "Curie"}}, "method": {"name": "a fit to the energies of spin orders, for the crystal as relaxed in r²SCAN+rVV10", "program": "The DFT code for the ground state"}, "notes": ["The remaining notes are on the crystal's structure and ground state.", "r²SCAN leaves the 4f electron of trivalent Ce at the Fermi level, which can make an insulator a metal. A partly filled 4f shell has several states in r²SCAN, and a calculation can end in one that is up to 0.1 eV per atom above the lowest.", "The ground state leaves out spin–orbit coupling, which may narrow or close its gap.", "Beside the open 4f shell of trivalent Ce, Eu or Yb, the gap in r²SCAN+rVV10 usually opens at the 4f levels, and was 4 to 8 times too narrow in our tests on five oxides.", "r²SCAN+rVV10 can choose the wrong magnetic order, or give one to a crystal that really has none."], "caution": "The crystal's structure or ground state is in some doubt; see the notes after the results.", "structure": {"cell": {"a": 4.13, "c": 22.157}, "sites": [["Ce", "1a", 0, 0, 0], ["Ce", "1a", 0, 0, 0.3594], ["Ce", "1b", "1/3", "2/3", 0.6694], ["I", "1b", "1/3", "2/3", 0.097], ["I", "1b", "1/3", "2/3", 0.9031], ["Br", "1a", 0, 0, 0.5845], ["Br", "1a", 0, 0, 0.7544], ["Br", "1b", "1/3", "2/3", 0.2745], ["Br", "1b", "1/3", "2/3", 0.4443]], "relaxed_in": "r²SCAN+rVV10", "starting_structure": "a calculated one from the Alexandria database"}, "notes_on_the_results": {"notes": ["The calculation in r²SCAN+rVV10 gave no ordering temperature. The couplings were to be fitted to the energies of collinear orders. 12 runs were made, in cells of up to 18 atoms, of which 10 are left out, for moments that changed their sizes or directions. The k-meshes have 30 points. The order's distortion, which is averaged out of the structure, is left out of these runs too. It lowers the calculated order, so the model can understate that order's stability and its ordering temperature. That leaves too few to fix the couplings, so there are no values. Spins that turn over or change size with their order don't follow a Heisenberg model.", "The remaining notes are on the crystal's structure and ground state.", "The magnetic order is undecided, since the states that were compared may fill their orbitals differently.", "Relaxing the crystal in its magnetic order failed or led to another order, so its structure is not its own minimum.", "A distortion to a lower symmetry strains the crystal by up to 0.7% and shifts atoms by up to 0.03 Å, which is averaged out in the structure that is given."]}, "run_times": {"this_calculation": ["r²SCAN+rVV10 single point, 9 runs (spin-polarised): from 5.9 min (9 atoms, 98 k-points) to 53 min (18 atoms, 30 k-points) on 16 vCPUs, summing to 3.9 h.", "r²SCAN+rVV10 single point, 3 runs (9 atoms, 98 k-points, spin-polarised): 22 to 34 min each on 4 vCPUs (Intel Xeon), summing to 80 min.", "r²SCAN+rVV10 single point, with its SCF unconverged (9 atoms, 98 k-points, spin-polarised): 11 min on 4 vCPUs (Intel Xeon).", "Together these used 68 vCPU-hours."], "relaxation_and_ground_state": ["The learned potential PET-MAD, first guess at the structure, which DFT may not use (9 atoms): 12 s on 4 vCPUs (Intel Xeon).", "r²SCAN+rVV10 single point, 5 runs (9 atoms, spin-polarised): from 3.0 min (98 k-points, light settings) to 22 min (36 k-points) on 4 vCPUs (Intel Xeon), summing to 52 min.", "r²SCAN+rVV10 single point, 28 runs (spin-polarised): from 74 s (18 atoms, 64 k-points, light settings) to 41 min (9 atoms, 120 k-points) on 16 vCPUs, summing to 5.4 h.", "r²SCAN+rVV10 relaxation, with its SCF unconverged, 13 runs (spin-polarised): from 2.4 min (9 atoms, 36 k-points) to 20 min (18 atoms, 100 k-points) on 16 vCPUs, summing to 1.8 h.", "r²SCAN+rVV10 relaxation, 10 runs (spin-polarised): from 4.0 min (9 atoms, 98 k-points, 5 steps) to 42 min (9 atoms, 200 k-points, 10 steps) on 16 vCPUs (Intel Xeon), summing to 2.5 h.", "r²SCAN+rVV10 relaxation, 7 runs (18 atoms, spin-polarised): from 12 min (49 k-points, 4 steps) to 33 min (100 k-points, 4 steps) on 32 vCPUs, summing to 2.5 h.", "r²SCAN+rVV10 single point (9 atoms, 144 k-points, light settings): 12 s on 4 vCPUs (Intel Xeon).", "r²SCAN+rVV10 relaxation, unconverged (18 atoms, 49 k-points, spin-polarised, 30 steps): 1.9 h on 32 vCPUs (Intel Xeon).", "r²SCAN+rVV10 single point with band energies, 4 runs (18 atoms, spin-polarised): from 7.7 min (36 k-points, bands at 18 k-points) to 41 min (100 k-points, bands at 38 k-points) on 16 vCPUs, summing to 96 min.", "r²SCAN+rVV10+SOC single point with band energies, 2 runs (18 atoms, 36 k-points): 3.0 h (bands at 18 k-points) and 4.0 h (with a search for the band edges over many further k-points) on 16 vCPUs (Intel Xeon).", "Together these used 436 vCPU-hours."]}}